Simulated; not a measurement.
{"formula": "Y6FeGa2", "space_group": "P-62m", "property": "magnetic ground state among collinear orders", "method": {"name": "r²SCAN", "program": "dft", "known_error": "On metals of V to Ni other than oxides and halides in our tests, it told rightly whether a magnet has a net moment or is an antiferromagnet in 82 of 96, made strong magnets' net moments 14% too large on average, and gave moments to 13 of 22 that have no magnetic order. Its competing phases and elements may have used any of our builds. Put on one zero, their energies agreed within 0.13 meV per atom in nine of ten, but about one magnetic run in fifty ended in another state."}, "notes": ["The moments are spins alone, and a site's is that within a sphere whose radius is about 0.4 of its atom's shortest bond.", "A label such as Y1 counts that element's sites, in the structure's order.", "r²SCAN puts the magnetic metals Cr, Fe and Co too low in energy beside many of their compounds, so one that has been made can seem unstable, most of all where that element is among its competing phases.", "Plain r²SCAN's moments in the antiferromagnetic metals that we tested were about right where the measured ones are large, but 1 to 2 μB too high where those are about 2 μB or less. Plain r²SCAN also gives moments, small or large, to many metals that have no magnetic order."], "caution": "Some of these results are doubtful; see the notes after them.", "values": {"magnetic_order": "antiferromagnetic", "kind_of_order_is_decided_in_this_method": true, "net_moment_μB_per_formula_unit": 0.0, "site_moments_μB": {"Y1": [0.18, -0.18, 0.14, -0.14], "Y2": [0.29, -0.29], "Fe": [2.66, -2.66]}, "list_of_orders": [{"order": "the ground state's order (spins opposed in none of the Fe–Fe pairs at 4.38 Å and 2/3 at 7.86 Å)", "energy_meV_per_magnetic_atom": -28}, {"order": "spins opposed in all of the Fe–Fe pairs at 4.38 Å and none at 7.86 Å", "energy_meV_per_magnetic_atom": -6.6}, {"order": "parallel spins on Fe", "energy_meV_per_magnetic_atom": 0}, {"order": "spins opposed in all of the Fe–Fe pairs at 4.38 Å and 2/3 at 7.86 Å", "energy_meV_per_magnetic_atom": 23}]}, "structure": {"cell": {"a": 7.817, "c": 4.411}, "sites": [["Y", "3f", 0.4131, 0, 0], ["Y", "3g", 0.7497, 0, 0.5], ["Fe", "1a", 0, 0, 0], ["Ga", "2d", "1/3", "2/3", 0.5]], "relaxed_in": "r²SCAN", "starting_structure": "a calculated one from the Alexandria database"}, "ground_state": {"method": "r²SCAN", "program": "dft", "energy_above_hull_meV_per_atom": 72}, "notes_on_the_results": {"notes": ["By their coarse meshes of k-points, the list's energies can be several meV off.", "Spins are parallel out to 4.41 Å, and opposed in 2/3 of the Fe–Fe pairs at 7.82 Å and in none at 8.82 Å. The spins form alternating (100) layers, 6.8 Å apart.", "This is the lowest state found from five collinear starts. The list's distances and energies, per Fe, are from rougher runs with fewer k-points, on the structure relaxed from parallel spins. With the two compared states relaxed and with the full k-points, this state lies 33 meV per Fe below the state whose large Fe spins are parallel. The list leaves out the state without moments, which lies at +693.", "In its magnetic order, a distortion strains the crystal by up to 0.3%, which is averaged out in the structure that is given."]}}